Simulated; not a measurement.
{"formula": "CePtBi", "space_group": "F-43m", "property": "electronic permittivity and Born charges", "method": {"name": "HSE06 perturbation theory, with the ions held, on the structure from r²SCAN+rVV10", "program": "dft", "known_error": "In our tests of HSE06 on 15 magnetic insulators, beside four in which it gave no value or didn't finish, the electronic permittivity was typically 6% from the measured one, and no crystal's mean error was much over 10%, except in two compounds of Eu, whose values were 20 and 51% too high."}, "notes": ["The values leave out spin–orbit coupling.", "The remaining notes are on the crystal's structure and ground state.", "r²SCAN leaves the 4f electron of trivalent Ce at the Fermi level, which can make an insulator a metal. A partly filled 4f shell has several states in r²SCAN, and a calculation can end in one that is up to 0.1 eV per atom above the lowest.", "r²SCAN+rVV10 can choose the wrong magnetic order, or give one to a crystal that really has none."], "caution": "Some of these results are doubtful; see the notes after them.", "values": {"electronic_permittivity": null, "refractive_index": null, "principal_refractive_indices": null, "birefringence": null, "reflectance_below_the_gap": null, "electronic_polarisability_Å3_per_formula_unit": null, "electronic_permittivity_tensor": null, "born_charges_e": null}, "structure": {"cell": {"a": 6.831}, "sites": [["Ce", "4a", 0, 0, 0], ["Pt", "4c", 0.25, 0.25, 0.25], ["Bi", "4b", 0.5, 0.5, 0.5]], "relaxed_in": "r²SCAN+rVV10", "starting_structure": "a calculated one from the Materials Project"}, "ground_state": {"method": "r²SCAN+rVV10", "program": "dft", "energy_above_hull_meV_per_atom": 0, "magnetic_order": "antiferromagnetic"}, "notes_on_the_results": {"notes": ["No permittivity is given. In HSE06 this magnet came out with no gap, or almost none. Its states weren't searched in that functional, so that needn't be the lowest.", "The remaining notes are on the crystal's structure and ground state.", "In our tests on intermetallic compounds and pnictides of trivalent Ce, HSE06 closed so narrow a gap in about half, and widened it in most others. So the gap in r²SCAN+rVV10 can be too wide as well as too narrow, and the crystal may be a metal."]}, "run_times": {"this_property": ["HSE06 single point (6 atoms, 64 k-points, spin-polarised): 2.6 min on 16 vCPUs (AMD EPYC)."]}}